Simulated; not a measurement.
{"formula": "Cs2PbSe2S", "space_group": "C2/m", "property": "electric field gradients and quadrupole couplings", "method": {"name": "r²SCAN+rVV10", "program": "dft", "known_error": "In our tests on 74 crystals, 83 quadrupole couplings of various elements lay typically 10% from the measured ones, and within 25% four times in five, though small ones can be far off."}, "notes": ["The gradients are for atoms at rest. Vzz is the tensor's principal value of largest size. A coupling is the size of eQVzz/h, for the isotope's tabulated quadrupole moment Q (Stone, IAEA, INDC(NDS)-0833, 2021). A site's number counts its element's sites in the structure's order.", "Spin–orbit coupling is left out, which can move the gradients at and beside Pb. In our tests it moved some heavy elements' by next to nothing, and Bi's in Bi₂Se₃ by over half.", "We haven't compared a gradient at Pb with measurement, so the known error doesn't cover it."], "caution": "Some of these results are doubtful; see the notes after them.", "values": {"sites": {"Cs1": {"Vzz_1e21_V_per_m2": 4.92, "asymmetry": 0.06, "isotope": "133Cs", "quadrupole_coupling_size_MHz": 0.408, "highest_NQR_line_MHz": 0.087}, "Cs2": {"Vzz_1e21_V_per_m2": 5.93, "asymmetry": 0.04, "isotope": "133Cs", "quadrupole_coupling_size_MHz": 0.492, "highest_NQR_line_MHz": 0.105}, "Pb": {"Vzz_1e21_V_per_m2": -28.0, "asymmetry": 0.86}, "Se1": {"Vzz_1e21_V_per_m2": 46.0, "asymmetry": 0.08}, "Se2": {"Vzz_1e21_V_per_m2": 48.9, "asymmetry": 0.03}, "S": {"Vzz_1e21_V_per_m2": -14.2, "asymmetry": 0.36, "Vzz_axis": "at 90° to its shortest bond (to Pb)", "isotope": "33S", "quadrupole_coupling_size_MHz": 23.8, "highest_NQR_line_MHz": 12.1}}}, "structure": {"cell": {"a": 14.718, "b": 7.408, "c": 10.595, "beta": 125.8}, "sites": [["Cs", "4i", 0.0836, 0, 0.354], ["Cs", "4i", 0.295, 0, 0.1719], ["Pb", "4i", 0.3784, 0, 0.806], ["Se", "4i", 0.1885, 0, 0.7623], ["Se", "4i", 0.3939, 0, 0.578], ["S", "4g", 0, 0.2445, 0]], "relaxed_in": "r²SCAN+rVV10", "starting_structure": "a calculated one from the Open Quantum Materials Database"}, "ground_state": {"method": "r²SCAN+rVV10", "program": "dft", "energy_above_hull_meV_per_atom": 67, "magnetic_order": "none"}, "notes_on_the_results": {"notes": ["By Löwdin's projections, S's p orbital along the axis of Vzz holds 1.80 electrons, and the two across it 1.41 each on average. These counts move charge from anions to cations, so they compare only between sites with like neighbours, and to about 0.03 electron. In our tests such counts followed large changes of a gradient, but not always those of about 10%.", "Where the asymmetry is near 1, Vzz's sign and axis say little.", "The remaining notes are on the crystal's structure and ground state.", "Spin–orbit coupling narrows the gap in r²SCAN+rVV10 little, if at all. In our tests on such compounds of Pb, Bi or Po, that gap was typically 20 to 30% narrower than HSE06's, which may itself be too wide."]}, "run_times": {"this_property": ["r²SCAN+rVV10 single point with electric field gradients (12 atoms, 96 k-points): 23 s on 16 vCPUs (Intel Xeon).", "r²SCAN+rVV10 single point (12 atoms, 96 k-points): 14 s on 16 vCPUs (Intel Xeon).", "Together these used 9.9 vCPU-minutes."]}}